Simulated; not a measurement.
{"formula": "HfFeP", "space_group": "Pnma", "property": "surface energy and work function", "of": {"face": "(1 0 0)", "terminations": ["Hf, with Hf at 0.41 Å beneath it as cut", "Fe, with P at 0.63 Å beneath it as cut"]}, "method": {"name": "r²SCAN on a slab", "program": "dft", "known_error": "In our r²SCAN tests on four faces of Fe and Ni, work functions were 0.25 to 1.0 eV too low, and Fe's mean surface energy matched measurement; other magnets' are untested."}, "notes": ["The slab was started in the crystal's magnetic order, and no other was tried at the face.", "The surface stress is rough: in our test on one face of a metal, it went from 0.8 to 1.9 N/m with the mesh and the thickness.", "The moments are sizes, for each element's outermost atoms, however deep those lie. Each is within a sphere whose radius is about 0.4 of its atom's shortest bond, so a change in that bond at the face changes the value by that alone.", "The cut breaks 22.6 Hf–Fe (2.85 to 3.09 Å), 18.8 Hf–P (2.63 to 2.69 Å), 7.5 Fe–Fe (2.63 Å), 7.5 Fe–P (2.36 Å) and 7.5 Hf–Hf (3.37 Å) bonds per nm², for the two new faces together.", "The slab's two sides differ, so its energy and stress are their means, and any pair of numbers is in the order of the terminations.", "The slab is bare and stoichiometric. A learned potential (PET-OMat) chose its cut and starting positions, from which r²SCAN relaxed it, with its middle held. A reconstruction may have been missed, and no other thickness was tried.", "The values leave out spin–orbit coupling.", "The remaining notes are on the crystal's structure and ground state.", "r²SCAN puts the magnetic metals Cr, Fe and Co too low in energy beside many of their compounds, so one that has been made can seem unstable, most of all where that element is among its competing phases.", "r²SCAN can give a metal moments that are too large, or that the real one lacks, and can choose the wrong order."], "structure": {"cell": {"a": 6.339, "b": 3.553, "c": 7.484}, "sites": [["Hf", "4c", 0.032, 0.25, 0.1732], ["Fe", "4c", 0.1334, 0.25, 0.5642], ["P", "4c", 0.2677, 0.25, 0.8746]], "relaxed_in": "r²SCAN", "starting_structure": "a calculated one from the Materials Project", "slab": {"atoms": 24, "thickness_A": 12.7, "surface_cell": {"a": 3.55, "b": 7.48, "gamma": 90.0}}}, "values": {"mean_surface_energy_J_per_m2": 2.34, "work_function_eV": [3.78, 4.09], "mean_tensile_surface_stress_averaged_over_directions_N_per_m": 1.9, "outer_atoms_move_out_from_slab_middle_A": [{"Hf": -0.08}, {"Fe": -0.23}], "moment_within_spheres_of_topmost_atoms_μB": [{"Fe": 2.06}, {"Fe": 2.69}], "their_moment_within_spheres_in_the_crystal_μB": [{"Fe": 2.13}, {"Fe": 2.13}]}, "ground_state": {"method": "r²SCAN", "program": "dft", "energy_above_hull_meV_per_atom": 19, "magnetic_order": "antiferromagnetic"}, "notes_on_the_results": {"notes": ["Another cut of this face gives 2.39 J/m², as the mean of its two sides.", "The remaining notes are on the crystal's structure and ground state.", "The crystal lies 19 meV per atom above another structure of this formula, one built by analogy with a form of HfRuP, in space group P-62m."]}, "run_times": {"this_property": ["The learned potential PET-OMat, first guess at the structure, which DFT may not use (12 atoms): 9 s on 4 vCPUs (AMD EPYC).", "The learned potential PET-OMat, screening and relaxations of candidate slabs, 4 runs (at most 96 atoms): from 54 s (1 face) to 3.5 min (13 faces) on 16 vCPUs (AMD EPYC), summing to 6.4 min.", "r²SCAN relaxation in a fixed cell, 4 runs (spin-polarised, cell with vacuum): from 79 s (24 atoms, 66 k-points, 6 steps) to 6.5 min (48 atoms, 33 k-points, 6 steps) on 16 vCPUs (AMD EPYC), summing to 13 min.", "r²SCAN single point, 8 runs (spin-polarised): from 64 s (12 atoms, 1,296 k-points) to 7.2 min (48 atoms, 64 k-points, cell with vacuum) on 16 vCPUs (AMD EPYC), summing to 21 min.", "Together these used 11 vCPU-hours.", "These runs were for 4 cuts of its faces together."]}}